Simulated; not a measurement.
{"fragment": "Ti(N(CH3)2)3Cp", "formula": "TiC11H23N3", "abbreviations": {"Cp": "cyclopentadienyl, C5H5"}, "face": "C54-TiSi₂(131)", "about": "Part of a network of reactions for the thermal atomic layer deposition of TiSi2 on itself. The slab was cut from the crystal at rev-vdW-DF2's lattice (a = 4.805, b = 8.267, c = 8.541 Å), and is 7.5 Å thick, with its lowest 50% of atoms held and Si and Ti outermost. In rev-vdW-DF2 its surface energy is 10% above that of the lowest face that was tried, (111), at chemical potentials midway between those of the film's equilibria with its two neighbouring solids. In rev-vdW-DF2's tests of this slab with Cl, CO and an adatom, a finer k-mesh than the energies' moved an energy of adsorption by up to 0.01 eV (0.8%), a wider cell (where the site was the same) by 0.008 eV (0.5%), and more held layers by 0.01 eV (0.7%), where the percentages are of those energies' mean size. By rev-vdW-DF2's static energies this ending would take up more Si even at the film's Si-poor limit, so a lone fragment here binds to a face that would probably be partly covered. The film is taken to be this form of the crystal, though it may grow in another, or be amorphous.", "method": "Plane-wave PAW DFT. rev-vdW-DF2 made the structures and vibrations, from starts that learned potentials proposed, and r²SCAN+rVV10, optB88-vdW and RPBE are single points on those structures. optB88-vdW is close kin to rev-vdW-DF2, so their agreement shows little, and RPBE has no dispersion, so it binds large fragments too weakly. A star marks what is adsorbed. Each fragment is alone in its cell on a clean face, where a film that grows is crowded and rough. Energies are electronic, with no zero-point energy unless they say so. The slab is Ti40Si80, with its lowest 60 atoms held, in a cell of 1.84 nm² by 27.5 Å, with a dipole correction. Its k-mesh is 2×2 shifted for structures and 3×3 for energies, which are extrapolated from a Gaussian smearing of 0.2 eV. Each energy had a search for lower electronic states. rev-vdW-DF2's also tested for a magnet, and the other methods have spin only where it found one. Free molecules and solids were relaxed in rev-vdW-DF2 too, in cells and meshes of their own, and each method has one cutoff for them and the slab. Atoms count as bonded within 1.22 times the sum of their covalent radii plus 0.1 Å, and hollows of different stacking aren't told apart. Wavenumbers are with the slab held still, so by the reduced mass the stretch of a bond to one of its atoms is too low, by up to about half where that atom is much the lighter.", "search": "The learned potential PET-MAD relaxed 112 starts, which were made by bringing the free molecule down onto the face, so a form that lies behind a barrier isn't among them. It then tried 96 changes to the lowest. Another learned potential relaxed 144 more starts. DFT relaxed 4 of the proposed structures. Its metal stayed off the slab. ", "known_errors": ["Against 9 binding energies of H, O and small molecules on Ru, Rh and Ir, derived from measurements, the mean absolute error was 0.33 eV (29% of the mean size) in rev-vdW-DF2, 0.49 (43%) in r²SCAN+rVV10, 0.33 (29%) in optB88-vdW and 0.29 (25%) in RPBE. In rev-vdW-DF2, all of them were too strong. RPBE's error is mostly that of NH₃ and two alkanes, which it binds too weakly or not at all. In rev-vdW-DF2, 7 differences between them of over 0.2 eV (0.61 on average) were 25% off, and 100% had the right sign. So rev-vdW-DF2 missed our pass mark (0.2 eV and 25%, with differences under 50% off and 85% right in sign). Trends between faces are barely tested. No measured case had a halogen, a precursor or a large ligand, or was on Mo or a compound.", "In all 26 whole reactions that were checked against tabulated enthalpies (of metal halides, carbonyls and RuO₄), all four methods put the way from the gaseous precursor to the film too far uphill, by a mean 1.6 to 1.9 eV a molecule (47% to 57% of the mean size). Their spread doesn't show this error, and how it's shared among the steps is unknown.", "A random 75 early fragments were searched again, about three times as hard and from another seed. In rev-vdW-DF2 that found a state over 0.1 eV lower (3% of a mean formation energy) in 6 of them, by at most 0.8 eV. The larger ones among them had had about 50 to 65 starts on PET-MAD, where later ones have 112."], "adsorption_energy_eV": {"reaction": "Ti(N(CH3)2)3Cp(g) → Ti(N(CH3)2)3(Cp)*", "rev-vdW-DF2": -2.07, "r²SCAN+rVV10": -2.11, "optB88-vdW": -2.15, "RPBE": 0.29, "range": "2.44 eV, 147% of their mean size (0.08 eV without RPBE)", "signs": "differ, but only by RPBE's"}, "formation_energy_eV": {"reaction": "Ti(solid) + 11 CH4(g) + 3 NH3(g) → Ti(N(CH3)2)3(Cp)* + 15 H2(g)", "rev-vdW-DF2": 7.29, "r²SCAN+rVV10": 8.56, "optB88-vdW": 6.9, "RPBE": 12.12, "range": "5.22 eV, 60% of their mean size (1.66 eV without RPBE)", "signs": "agree"}, "desorption": {"about": "Whole, by detailed balance with an ideal gas, assuming that every collision sticks with no barrier, on 15 sites a nm². It may react sooner. The adsorbate's atoms vibrate harmonically on a rigid slab, with imaginary modes and those under 50 cm⁻¹ raised to that, which understates the entropy of what is loosely bound.", "°C": [200, 300, 400], "rev-vdW-DF2_zero_point_change_on_adsorbing_eV": 0.0, "free_energy_of_adsorption_at_10_Pa_eV": {"rev-vdW-DF2": [-0.51, -0.19, 0.13], "r²SCAN+rVV10": [-0.55, -0.23, 0.09], "optB88-vdW": [-0.59, -0.26, 0.05]}, "log10_rate_constant_per_s": {"rev-vdW-DF2": [-1.7, 2.0, 4.6], "r²SCAN+rVV10": [-2.1, 1.7, 4.3], "optB88-vdW": [-2.5, 1.3, 4.0], "range": [0.8, 0.7, 0.6]}, "unbound_at_this_structure_or_too_weakly_bound_for_a_rate_in": ["RPBE"]}, "in_rev-vdW-DF2": {"bonded": "Ti to 1 Si and 1 Ti; N to 1 Ti; C to 1 Ti (×5)", "bonds_to_the_slab_Å": {"Ti1–Si(s)": [2.95], "Ti1–Ti(s)": [3.35], "N15–Ti(s)": [2.2], "C29–Ti(s)": [2.43], "C31–Ti(s)": [2.48], "C33–Ti(s)": [2.46], "C35–Ti(s)": [2.38], "C37–Ti(s)": [2.33]}, "own_bonds_Å": {"Ti1–N6": 1.95, "C2–N6": 1.46, "N6–C7": 1.46, "Ti1–N15": 2.07, "C11–N15": 1.48, "N15–C16": 1.48, "Ti1–C20": 2.67, "Ti1–N24": 1.88, "C20–N24": 1.45, "N24–C25": 1.44, "C29–C31": 1.42, "C31–C33": 1.41, "Ti1–C35": 2.48, "C33–C35": 1.43, "Ti1–H36": 2.05, "C29–C37": 1.42, "C35–C37": 1.44}, "bader_charge_e": -0.25, "bader_charges_e": {"Ti1": 1.81, "C2": 0.34, "N6": -1.07, "C7": 0.33, "C11": 0.29, "N15": -1.18, "C16": 0.26, "C20": 0.3, "N24": -1.1, "C25": 0.35, "C29": -0.13, "C31": -0.11, "C33": -0.14, "C35": -0.32, "C37": -0.18}, "work_function_eV": {"clean": 4.37, "with_it": 3.44}, "d_band_centre_of_the_bonded_atoms_when_clean_eV": 0.95, "largest_move_of_a_slab_atom_Å": 0.34, "wavenumbers_cm-1": "41 53 57 59 70 80 103 109 124 126 133 143 146 162 185 187 195 205 212 216 225 243 245 278 291 296 324 328 340 343 357 373 439 480 547 572 587 613 767 779 786 820 846 858 867 873 915 939 979 1005 1021 1024 1032 1045 1046 1052 1055 1063 1075 1086 1102 1114 1115 1117 1145 1188 1212 1219 1236 1322 1353 1373 1375 1379 1394 1395 1398 1399 1405 1406 1410 1415 1419 1423 1427 1432 1437 1438 1444 1449 1452 2582 2807 2847 2860 2863 2873 2895 2898 2899 2909 2910 2921 2928 2951 3006 3010 3031 3041 3065 3119 3126 3130 3144", "poses_and_their_eV_above_it_on_the_structures_mesh": [["Ti to 1 Si and 1 Ti; N to 1 Ti; C to 1 Ti (×5)", 0.0], ["Ti to 1 Ti; N to 1 Ti; C to 1 Ti (×5)", 0.04], ["Ti to 1 Si and 1 Ti; N to 1 Ti; C to 1 Ti (×5)", 0.07]], "structure_Å": "Ti1 0.00 0.00 2.81; C2 -0.27 -0.13 5.81; H3 -0.72 -1.03 6.27; H4 0.38 0.32 6.59; H5 -1.06 0.58 5.57; N6 0.52 -0.47 4.63; C7 1.62 -1.34 5.05; H8 1.23 -2.31 5.42; H9 2.31 -1.55 4.23; H10 2.19 -0.87 5.87; C11 2.86 0.93 2.97; H12 3.25 -0.05 2.64; H13 2.73 0.92 4.07; H14 3.62 1.68 2.71; N15 1.57 1.24 2.30; C16 1.13 2.56 2.82; H17 1.90 3.33 2.62; H18 0.97 2.52 3.92; H19 0.21 2.89 2.31; C20 -2.55 -0.41 3.48; H21 -1.98 -1.36 3.47; H22 -3.02 -0.32 4.48; H23 -3.34 -0.50 2.70; N24 -1.68 0.73 3.21; C25 -2.39 1.98 3.18; H26 -1.71 2.83 3.03; H27 -2.94 2.14 4.13; H28 -3.13 2.00 2.35; C29 1.83 -4.09 2.41; H30 2.78 -4.63 2.49; C31 0.54 -4.66 2.51; H32 0.31 -5.71 2.65; C33 -0.41 -3.62 2.39; H34 -1.49 -3.73 2.44; C35 0.29 -2.39 2.19; H36 -0.17 -1.59 1.54; C37 1.69 -2.70 2.18; H38 2.51 -1.99 2.08; Si(s) -1.09 0.29 0.09; Ti(s) 1.62 1.13 0.11; Ti(s) 0.80 -3.67 0.25"}, "doubts": ["Some of these results are doubtful; see the notes after them."], "notes_on_the_results": {"doubts": ["It has a ring that lies on the slab, and holds its Ti by only one carbon, so it's well on the way to splitting.", "In DFT 1 of its 4 starts didn't stay whole, and the lowest of those became Ti(N(CH3)2)3* + (Cp)*, so this minimum may be a high and short-lived one, whose energy is no guide to how strongly the face binds it."]}, "run_times": ["a search for a fragment's poses with the learned potential PET-MAD (158 atoms): 2,638 s on 16 vCPUs (Intel Xeon).", "relaxations with a learned potential, and not DFT (158 atoms): 57 s on one shared H100.", "rev-vdW-DF2 relaxation of a slab, 5 runs (120 to 158 atoms): 102 to 919 s each on 16 vCPUs (AMD EPYC, Intel Xeon).", "rev-vdW-DF2 single point on a slab, with a search for lower electronic states, 4 runs (120 to 158 atoms): 76 to 768 s each on 16 vCPUs (AMD EPYC, Intel Xeon).", "r²SCAN+rVV10 single point on a slab, with a search for lower electronic states, 2 runs (120 to 158 atoms): 217 to 334 s each on 16 vCPUs (AMD EPYC).", "optB88-vdW single point on a slab, with a search for lower electronic states, 2 runs (120 to 158 atoms): 125 to 139 s each on 16 vCPUs (AMD EPYC).", "RPBE single point on a slab, with a search for lower electronic states, 2 runs (120 to 158 atoms): 161 to 221 s each on 16 vCPUs (Intel Xeon).", "rev-vdW-DF2 force constants of an adsorbate by finite differences in the DFT code, 7 runs (158 atoms): 981 to 3,841 s each on 16 vCPUs (AMD EPYC, Intel Xeon)."]}